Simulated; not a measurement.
{"material": "amorphous Si₈₁La₁₉ oxide", "nominal_atomic_percent": {"La": 6.54, "O": 65.58, "Si": 27.88}, "how_its_cells_were_made": "The learned potential PET-MAD-S 1.6 cooled 6 melts of about 99 atoms (starting temperature 3800 to 4400 K) at 84 to 97 K/ps, with its pressure corrected to DFT's, to 45% of their starting temperature, and then to 300 K in a few ps. VASP, in r²SCAN+rVV10 without spin, then relaxed each glass's atoms and volume at 0 K. Springs kept the hot anions from pairing. So fast a quench leaves more disorder than a real glass has, and the composition may really crystallise or unmix.", "cell": "Number 5 of 6. One cell's values scatter about the glass's.", "atoms_in_the_cell": {"La": 6, "O": 65, "Si": 28}, "structure": {"method": "A learned potential's quench, last relaxed in r²SCAN+rVV10 by our DFT code.", "cubic_cell_side_angstrom": 11.364, "positions_angstrom": {"La": [[4.27, 10.57, 3.71], [11.0, 2.01, 1.59], [11.2, 7.21, 5.66], [1.76, 10.33, 6.41], [9.52, 2.43, 9.18], [6.59, 7.46, 4.69]], "O": [[5.01, 2.18, 7.64], [7.06, 5.71, 3.5], [8.51, 1.36, 2.06], [2.52, 6.19, 4.71], [10.38, 4.16, 8.06], [11.28, 10.84, 10.6], [2.86, 3.69, 5.89], [4.67, 7.65, 3.53], [1.12, 7.77, 0.51], [4.19, 11.03, 8.1], [7.34, 2.85, 8.8], [0.46, 2.72, 6.39], [9.02, 2.73, 0.06], [8.83, 6.64, 8.93], [9.97, 6.5, 0.05], [2.61, 1.32, 6.89], [4.61, 10.33, 1.08], [2.87, 2.73, 11.0], [2.12, 7.11, 9.63], [1.58, 8.09, 7.26], [1.83, 0.51, 0.71], [8.32, 10.82, 6.63], [1.93, 0.8, 9.49], [8.31, 8.39, 10.83], [0.27, 2.54, 10.49], [11.03, 7.01, 2.51], [1.97, 10.96, 3.97], [8.55, 7.62, 1.99], [10.54, 8.51, 9.57], [0.05, 9.5, 4.82], [0.32, 9.6, 2.2], [4.76, 0.5, 10.57], [3.18, 8.8, 5.19], [6.22, 0.15, 2.37], [4.66, 5.73, 6.03], [5.28, 9.4, 10.05], [4.19, 7.17, 8.12], [4.15, 1.45, 1.63], [2.27, 5.68, 7.28], [2.13, 7.89, 2.93], [6.24, 8.34, 0.99], [7.22, 1.26, 5.23], [2.03, 3.24, 8.5], [9.29, 2.69, 6.26], [4.51, 0.39, 5.58], [5.42, 4.68, 8.32], [2.26, 9.7, 10.41], [10.95, 0.47, 3.2], [1.74, 2.71, 2.05], [10.73, 5.01, 5.52], [7.15, 3.66, 1.72], [6.68, 6.73, 7.22], [6.38, 9.88, 5.03], [9.17, 10.85, 9.14], [7.7, 8.85, 8.19], [8.94, 7.44, 6.29], [6.58, 1.5, 0.32], [9.31, 5.06, 2.25], [6.66, 11.2, 8.72], [8.25, 3.43, 4.06], [6.79, 3.6, 6.31], [3.74, 7.93, 0.23], [8.2, 10.16, 1.34], [8.4, 10.79, 3.87], [0.08, 10.42, 7.95]], "Si": [[7.75, 2.37, 0.96], [2.7, 1.94, 1.06], [3.08, 5.28, 5.93], [2.31, 8.12, 10.86], [3.18, 7.61, 4.12], [4.22, 0.93, 7.02], [7.84, 11.29, 2.45], [8.13, 7.39, 7.66], [7.94, 10.43, 8.15], [5.29, 0.57, 0.83], [1.74, 2.41, 9.87], [4.96, 8.99, 0.23], [10.55, 3.77, 6.52], [9.46, 7.46, 10.19], [0.82, 8.09, 2.05], [10.65, 10.12, 9.27], [0.44, 10.54, 3.57], [9.71, 6.51, 1.67], [1.52, 11.13, 10.66], [1.96, 2.8, 6.94], [5.2, 10.89, 9.38], [5.23, 6.06, 7.55], [7.87, 2.73, 5.46], [7.52, 11.02, 5.23], [2.52, 7.09, 8.08], [7.81, 8.65, 0.96], [7.88, 4.5, 2.91], [6.19, 3.29, 7.82]]}}, "density": {"method": "The volume that VASP's r²SCAN+rVV10 gave after the learned potential's quench.", "known_error": "It was 4% from the measured density (root mean square) in 45 oxide glasses and dense films.", "g_per_cm3": 3.01}, "thermal_conductivity": {"method": "Calculated by the harmonic theory of Allen and Feldman, in r²SCAN+rVV10 without spin, by our plane-wave PAW DFT code. That relaxed the cell's atoms again at its volume, to 0.003 eV/Å, and found its force constants by perturbation theory, at 500 eV and Γ. They were interpolated to 4×4×4 wavevectors, with the long-ranged forces of the Born charges. A mode's diffusivity sums its couplings to the others by the heat flux, and we gave that sum's delta function a Gaussian's standard deviation of 1.5 meV, which is four spacings of the lower half of the modes. The modes have Bose–Einstein statistics, and the structure is frozen at every temperature. Anharmonicity, the long free paths of sound waves, any electrons' heat and a film's interfaces are left out.", "known_error": "It usually reads low, and it failed its check on films. For about 55 bulk oxide glasses at room temperature, it gave a median 0.8 of the measured value, and 0.65 to 1.1 for eight in ten. About a quarter of those were measured as diffusivities, which we multiplied by our own heat capacities. For 19 oxide and nitride films the median was 0.8 too, but that range was 0.5 to 1.6, and it predicted the changes between one laboratory's films no better than assuming none. In–Zn and In–Ga–Zn oxides read 0.45 to 0.75, and no oxide of Hf or Zr could be checked. Other temperatures are nearly unchecked, and the cold values can be much lower still, as Si₃N₄'s was at 100 K.", "at_300_k_w_per_m_k": 0.653, "along_x_y_and_z_at_300_k_w_per_m_k": [0.743, 0.598, 0.617], "by_temperature_w_per_m_k": {"100 K": 0.332, "150 K": 0.45, "200 K": 0.537, "250 K": 0.602, "300 K": 0.653, "400 K": 0.725, "500 K": 0.772, "600 K": 0.803}}, "dielectric_response": {"method": "Perturbation theory in r²SCAN+rVV10 by our DFT code, on a shifted 2×2×2 mesh, with the ions' part from the harmonic modes at Γ. One soft mode can dominate that part in a cell.", "known_error": "These weren't themselves checked against measurements. In 356 oxide cells both constants were a median 2% above those of a method in VASP, whose static constant erred by about 25% against measured oxides. That one was 1.6 to 1.8 times too high for five of nine films with much La or Zr, and only 0.4 to 0.6 of the four highest measured constants, those of Nb₂O₅, SrTa₂O₆, LaLuO₃ and a bismuth borate.", "electronic_dielectric_constant": 2.48, "static_dielectric_constant": 6.87, "mean_born_charges_e": {"La": 3.8, "O": -1.73, "Si": 3.2}}, "run_times": ["r²SCAN+rVV10 relaxation, perturbation theory with a field and Allen–Feldman sums in our DFT code (99 atoms): 482 s on 16 vCPUs (AMD EPYC)."]}